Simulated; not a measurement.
{"formula": "Cs2LiCrI6", "space_group": "P-3m1", "property": "magnetocrystalline anisotropy and orbital moments", "method": {"name": "r²SCAN with spin–orbit coupling, in the projected form, by second variation", "program": "dft", "known_error": "On insulators with first-row d³ or high-spin d⁵ ions in our tests, it missed the measured anisotropy by up to 0.35 meV per magnetic atom. On eight of those in the DFT code, second variation missed by up to 0.13 meV, which was half of that crystal's measured value, and gave the wrong sign for one with a tiny anisotropy. r²SCAN has no unique form for spins that can tilt. On 60 random magnets with small cells, in the DFT code but with older PAW data and coarser k-meshes, the spin–orbit part in its multicollinear form, which we trust less, differed from the projected form's by a median of 21%, and had the other sign for 6. In the projected form, second variation came within 10% of self-consistent runs for 56 of the 58 of those that had both."}, "notes": ["These values belong to the calculated collinear order, which may well not be the real one, and another order would have others.", "The anisotropy is for 0 K, and includes the dipolar energy. We haven't tested the orbital moments against measurements.", "The remaining notes are on the crystal's structure and ground state.", "In our tests on five chlorides and bromides, the gap in r²SCAN with a U was up to 1.5 eV too narrow.", "r²SCAN+U+rVV10 can choose the wrong magnetic order, or give one to a crystal that really has none."], "structure": {"cell": {"a": 8.036, "c": 6.849}, "sites": [["Cs", "2d", "1/3", "2/3", 0.2556], ["Li", "1a", 0, 0, 0], ["Cr", "1b", 0, 0, 0.5], ["I", "6i", 0.1626, 0.8374, 0.7326]], "relaxed_in": "r²SCAN+U+rVV10 (U = 1 eV on Cr)", "starting_structure": "a calculated one, made by putting other elements into a structure from the Materials Project or the Crystallography Open Database and relaxing it with the learned potential PET-OMat"}, "values": {"anisotropy_constant_MJ_per_m3": 0.07, "anisotropy_energy_meV_per_magnetic_atom": 0.17, "easy_axis": "[−0.19 −0.39 1]", "hard_axis": "[0.50 1 0.40]", "direction_is_clear_of_the_known_error": false, "orbital_moments_μB": {"spins along [−0.19 −0.39 1]": {"Cr": 0.058, "I": 0.012}, "spins along a": {"Cr": 0.056, "I": 0.011}}}, "ground_state": {"method": "r²SCAN+U+rVV10", "program": "dft", "energy_above_hull_meV_per_atom": 0, "magnetic_order": "antiferromagnetic"}, "notes_on_the_results": {"notes": ["In the calculated order, spins are opposed in all of the Cr–Cr pairs at 6.85 Å and in 2/3 at 8.04 Å. The real crystal's pattern can be another.", "Spin–orbit coupling is added to the collinear state by second variation. In r²SCAN the spin moments within atomic spheres are Cr ±3.08, I ±0.03 μB. This calculation leaves out the U, so its moments and gap differ from the ground state's. Without spin–orbit coupling, and on a rough k-mesh, the gap is about 1.4 eV.", "The easiest direction comes out as [−0.19 −0.39 1]. Spins along a cost 0.168 meV per magnetic atom more, and along [0.50 1 0.40], the hardest, 0.305. The barrier between the first two is K = 0.070 MJ/m³. In our tests on insulators semilocal functionals have missed by as much as this K, so which direction is easiest is in some doubt. The order has less symmetry than the crystal, and this is for the domain whose spins are reversed by the shortest step along [110] and kept by that along a.", "In meV per magnetic atom, the energy along a less that along [−0.19 −0.39 1] is made of +0.172 from spin–orbit coupling in second variation and −0.004 from the dipolar fields between the atoms (without a sample's shape). Half the change in each element's spin–orbit energy is Cs +0.001, Li +0.000, Cr −0.024, I +0.189. That splits what two elements cause together equally between them, and would add up to the first part if second order were exact.", "Orbital moments are means over a site's atoms, projected on orthogonalised (Löwdin) atomic orbitals, in second variation, and positive where parallel to the atom's spin.", "The dipolar part is summed over the spin density of the run without spin–orbit coupling. It leaves out each atom's field on itself, taking an atom to be all the points that lie nearest to it.", "In its projected form, r²SCAN sees the spin density only along the direction that is being tested, so a tilt of the spins away from that direction has no exchange field.", "The finest k-mesh has 144 points, with a smearing of 0.05 eV. The directions are compared by their free energies at that smearing. The PAW data and the cutoff, of 528 eV, are the defaults of the DFT code."]}, "run_times": {"this_property": ["r²SCAN single point (20 atoms, 18 k-points, spin-polarised): 26 s on 8 vCPUs (Intel Xeon).", "NumPy and SciPy, dipolar sum over the spin density: 25 s on 8 vCPUs (Intel Xeon).", "r²SCAN single point with force-theorem magnetic anisotropy, continued from the converged state, 2 runs (20 atoms, 18 k-points, spin-polarised): 64 s and 3.5 min (144-point k-mesh for the non-self-consistent bands) on 8 vCPUs (Intel Xeon).", "Together these used 43 vCPU-minutes."]}}